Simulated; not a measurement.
{"formula": "Pd4Au", "space_group": "Immm", "property": "electric field gradients and quadrupole couplings", "method": {"name": "r²SCAN", "program": "our DFT code", "known_error": "These runs use our DFT code's usual PAW data, as the ground state did."}, "notes": ["The gradients are for atoms at rest. Vzz is the tensor's principal value of largest size. A coupling is the size of eQVzz/h, for the isotope's tabulated quadrupole moment Q (Stone, IAEA, INDC(NDS)-0833, 2021). A site's number counts its element's sites in the structure's order.", "Spin–orbit coupling is left out, which can move the gradients at and beside Au. In our tests it moved some heavy elements' by next to nothing, and Bi's in Bi₂Se₃ by over half.", "The gradients are those of the magnetic state, whose order, uneven filling of the orbitals or slight distortion can give a site a gradient or an asymmetry that the structure's symmetry forbids. Where it makes a site's atoms differ, the largest is given. An NQR line leaves out the hyperfine field of that order, which would split it."], "caution": "Some of these results are doubtful; see the notes after them.", "structure": {"cell": {"a": 2.804, "b": 3.929, "c": 14.032}, "sites": [["Pd", "4i", 0, 0, 0.2016], ["Pd", "4i", 0, 0, 0.3973], ["Au", "2a", 0, 0, 0]], "relaxed_in": "r²SCAN", "starting_structure": "a calculated one from the Alexandria database"}, "values": {"sites": {"Pd1": {"Vzz_1e21_V_per_m2": 1.09, "asymmetry": 0.44, "isotope": "105Pd", "quadrupole_coupling_size_MHz": 17.4, "highest_NQR_line_MHz": 5.04}, "Pd2": {"Vzz_1e21_V_per_m2": 0.88, "asymmetry": 0.76, "isotope": "105Pd", "quadrupole_coupling_size_MHz": 14.0, "highest_NQR_line_MHz": 3.85}, "Au": {"Vzz_1e21_V_per_m2": -1.16, "asymmetry": 0.66, "Vzz_axis": "along a (towards a neighbouring Au)", "isotope": "197Au", "quadrupole_coupling_size_MHz": 15.4, "highest_NQR_line_MHz": 8.22}}}, "ground_state": {"method": "r²SCAN", "program": "our DFT code", "energy_above_hull_meV_per_atom": 13, "magnetic_order": "ferromagnetic", "kind_of_order_is_decided_in_this_method": false}, "notes_on_the_results": {"notes": ["At Au, a coarser mesh of k-points changes the gradient by 8%.", "By Löwdin's projections in our DFT code, Au's d orbitals hold 9.72 electrons, and dxy + dx²−y² − (dxz + dyz)/2 − dz² is +0.01, with z along the axis of Vzz. These counts move charge from anions to cations, so they compare only between sites with like neighbours, and to about 0.03 electron. A positive imbalance makes Vzz more positive, but uneven p orbitals, which aren't counted, often outweigh it.", "The gradient at Pd1 and Pd2 is what is left of large parts that cancel. In our repeats of gradients over 0.3 × 10²¹ V/m² that passed our other checks, our DFT code's and VASP's sizes differed by over a quarter at 3 of 36 sites of Pd.", "The gradient at Au is less sure than the known error says. Those of linear gold(I) were 11 to 38% too small, and those of square-planar gold(III) up to 1.9 mm/s off, most of all where the measured one is near zero.", "At Pd1 and Pd2, a coarser mesh of k-points may change the gradient by up to a quarter, or by 0.04 × 10²¹ V/m² where it is small.", "The remaining notes are on the crystal's structure and ground state.", "The magnetic order is undecided, since the lowest states are too close to rank with confidence. DFT often gives a metal weak moments that the real one lacks, so this one's may not be real."]}, "run_times": {"this_property": ["Our DFT code, r²SCAN single point with electric field gradients (5 atoms, 5,145 k-points, spin-polarised): 96 s on 16 vCPUs (Intel Xeon).", "Our DFT code, r²SCAN single point with electric field gradients on a coarser k-mesh as a check (5 atoms, 2,688 k-points, spin-polarised): 3.3 min on 4 vCPUs (Intel Xeon).", "Our DFT code, r²SCAN single point (5 atoms, 1,200 k-points, spin-polarised): 68 s on 4 vCPUs (AMD EPYC).", "Together these used 43 vCPU-minutes."]}}